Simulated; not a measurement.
{"formula": "SrCu2As2", "space_group": "I4/mmm", "property": "phonon spectrum", "method": {"name": "harmonic phonons by finite displacements in r²SCAN", "program": "Our DFT code for the forces and phonopy 4.13 for the interpolation, with our own scripts for the force constants and sums", "known_error": "In our tests of r²SCAN, 11 of 136 crystals with a measured structure had an imaginary mode, and in 7 crystals whose lowest mode was at 20i to 73i cm⁻¹, VASP's lay within 9 cm⁻¹ of it."}, "notes": ["The force constants are from frozen waves at 10 distinct wavevectors, on a superlattice that is at least 11 Å across.", "The electrons are smeared by 0.15 eV, which weakens any anomaly that comes from the Fermi surface.", "The zone's boundary is listed only where a wave doubles the cell.", "In a metal an imaginary mode can depend on the functional: in our test on a compound without moments, one of about 70i cm⁻¹ in r²SCAN was a real 75 in PBEsol.", "The k-points can move a metal's low modes far: in our tests a denser mesh raised one by half in one metal, and made a large imaginary one real in another.", "The dispersion's lines are in the reciprocal axes of the conventional cell, and run from Γ up to the wave that doubles the primitive cell. A point with * is interpolated, which is least sure for the lowest branches, and can make a real mode imaginary. A mode with * that lies below the lowest calculated one may be the interpolation's own error.", "A negative frequency is an imaginary one.", "Wavevectors q are in the reciprocal axes of the conventional cell.", "The remaining notes are on the crystal's structure and ground state.", "A real form can lie above another if it is made at high pressure or temperature. DFT can also misrank two forms, as r²SCAN puts rutile above anatase, and hcp Co above bcc."], "caution": "Some of these results are doubtful; see the notes after them.", "values": {"has_imaginary_modes": true, "most_imaginary_frequency_cm-1": -44, "most_imaginary_at": "q = (0, 0, 1)", "highest_frequency_cm-1": 199, "optical_frequencies_at_gamma_cm-1": [-42, -42, 114, 114, 116, 122, 168, 171, 174, 174, 190, 190], "frequencies_at_zone_boundary_cm-1": {"q = (0, 0, 1)": [-44, -24, -24, 56, 56, 98, 98, 107, 124, 152, 157, 184, 184, 192, 192], "q = (1/2, 0, 1/2)": [-12, 50, 53, 74, 86, 106, 108, 115, 141, 162, 168, 181, 183, 186, 191], "q = (1/2, 1/2, 0)": [56, 75, 80, 94, 103, 111, 118, 127, 129, 159, 167, 176, 183, 191, 191]}, "dispersion_cm-1": {"(ζ, 0, 0)": {"ζ = 0": [-42, -42, 0, 0, 0, 114, 114, 116, 122, 168, 171, 174, 174, 190, 190], "ζ = 1/4*": [-34, 36, 48, 65, 86, 103, 109, 115, 120, 164, 168, 175, 183, 189, 196], "ζ = 1/2": [-5, 46, 47, 76, 92, 107, 108, 112, 141, 158, 166, 182, 182, 188, 191], "ζ = 3/4*": [-47, 16, 47, 66, 71, 101, 109, 122, 126, 151, 155, 181, 189, 191, 194], "ζ = 5/6*": [-49, -15, 48, 53, 62, 99, 110, 113, 123, 151, 154, 182, 187, 192, 193], "ζ = 1": [-44, -24, -24, 56, 56, 98, 98, 107, 124, 152, 157, 184, 184, 192, 192]}, "(ζ, ζ, 0)": {"ζ = 0": [-42, -42, 0, 0, 0, 114, 114, 116, 122, 168, 171, 174, 174, 190, 190], "ζ = 1/8*": [-15, 29, 33, 42, 57, 108, 111, 112, 123, 165, 171, 177, 178, 190, 194], "ζ = 1/4": [47, 58, 74, 83, 83, 105, 107, 111, 126, 159, 171, 180, 182, 189, 199], "ζ = 3/8*": [55, 70, 84, 84, 105, 106, 116, 124, 127, 161, 162, 182, 182, 188, 196], "ζ = 1/2": [56, 75, 80, 94, 103, 111, 118, 127, 129, 159, 167, 176, 183, 191, 191]}, "(0, 0, ζ)": {"ζ = 0": [-42, -42, 0, 0, 0, 114, 114, 116, 122, 168, 171, 174, 174, 190, 190], "ζ = 1/4*": [-36, -36, 19, 19, 25, 112, 112, 112, 122, 165, 169, 176, 176, 191, 191], "ζ = 1/2": [-22, -22, 35, 35, 35, 104, 108, 108, 122, 159, 164, 179, 179, 193, 193], "ζ = 3/4*": [-23, -20, -20, 50, 50, 102, 102, 104, 124, 153, 159, 182, 182, 193, 193], "ζ = 1": [-44, -24, -24, 56, 56, 98, 98, 107, 124, 152, 157, 184, 184, 192, 192]}}, "density_of_states": {"bin_width_cm-1": 10, "percent_of_modes": [0, 1, 2, 2, 4, 5, 4, 7, 4, 2, 10, 8, 7, 2, 1, 5, 8, 3, 15, 9], "percent_imaginary": 2.4}, "mean_frequency_cm-1": null, "zero_point_energy_meV_per_atom": null, "vibrational_entropy_J_per_K_mol_atoms": null, "isochoric_heat_capacity_J_per_K_mol_atoms": null}, "structure": {"cell": {"a": 4.18, "c": 10.861}, "sites": [["Sr", "2a", 0, 0, 0], ["Cu", "4d", 0, 0.5, 0.25], ["As", "4e", 0, 0, 0.3699]], "relaxed_in": "r²SCAN", "starting_structure": "a calculated one from the Materials Project"}, "measured": ["The measured heat capacity is 24.7 J/(K·mol of atoms), at 300 K, by relaxation calorimetry (Anand et al., arXiv:1112.2722, 2011).", "A measured heat capacity is at constant pressure, and so tends to lie above one at constant volume. It also includes any share of the spins and of the conduction electrons."], "ground_state": {"method": "r²SCAN", "program": "our DFT code", "energy_above_hull_meV_per_atom": 11, "magnetic_order": "none"}, "notes_on_the_results": {"notes": ["The imaginary modes weren't calculated again with more k-points, although too few can make one where the bands are steep.", "There are imaginary modes at 5 of the 10 wavevectors that were calculated. The lowest calculated mode is 44i cm⁻¹ at the zone-boundary point q = (0, 0, 1). It has 74% of its kinetic energy on As and 26% on Cu, and moves the atoms mostly along c. As moves furthest. So the crystal, as calculated, would distort at 0 K, unless zero-point motion prevents it. Heat can make such a structure stable, which harmonic phonons can't show.", "The sums over the modes don't count as values, since they need every mode to be real. With every imaginary mode, which is 2.4% of all, taken as a real one of the same size, the sums over the zone give a mean frequency of 122 cm⁻¹, a zero-point energy of 22.8 meV per atom, and at 298 K an entropy of 42.0 and a heat capacity of 24.1 J/(K·mol of atoms).", "The remaining notes are on the crystal's structure and ground state.", "The crystal lies 11 meV per atom above another structure of this formula, one built by analogy with a form of SrCu₂Sb₂, in space group P4/nmm."]}, "run_times": {"this_property": ["Our DFT code, r²SCAN single point, 7 runs (5 atoms, 1,152 k-points): 8 to 85 s each on 4 vCPUs, summing to 7.1 min.", "Our DFT code, r²SCAN single point (10 atoms, 576 k-points): 26 s on 16 vCPUs (AMD EPYC).", "Our DFT code, r²SCAN single point (10 atoms, 576 k-points): 4 s on one H100 GPU.", "Our DFT code, r²SCAN single point, 27 runs: from 25 s (10 atoms, 576 k-points) to 1.8 min (20 atoms, 288 k-points) on 16 vCPUs, summing to 32 min.", "phonopy, phonon spectrum and thermal properties from given force constants (5 atoms): 2 s on 4 vCPUs (AMD EPYC).", "phonopy, phonon density of states from given force constants (5 atoms): 1 s on 4 vCPUs (AMD EPYC).", "phonopy, phonon dispersion from given force constants (5 atoms): 2 s on 4 vCPUs (AMD EPYC).", "Together these used 9.0 vCPU-hours and 4 s of an H100."]}}